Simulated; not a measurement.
{"formula": "Cu2CoO3", "space_group": "Pmmn", "property": "lattice thermal conductivity", "of": {"temperature_K": 600}, "method": {"name": "the phonons' Boltzmann equation with three-phonon, four-phonon and isotope scattering but none by spins, and wave-like tunnelling between branches, on forces from r²SCAN+U", "program": "The DFT code, phono3py 4.13 and FourPhonon 1.3, with our own scripts for the force constants", "known_error": "In our test of r²SCAN near 300 K on 7 crystals with such strongly damped phonons, it was typically a factor of 1.4 from the measured value, and mostly too low. None of those was a metal or a magnet, or held hydrogen."}, "notes": ["The conductivity is a mean over directions, for the perfect lattice as it is at 0 K, whether or not that survives to this temperature.", "The force constants were fitted to the forces in 58 randomly displaced supercells, with Born charges found by perturbation theory with PBEsol+U, on the crystal as relaxed in that, with a U of 3.32 eV on Co and 7 eV on Cu.", "The strongest bonds set the cubic forces' share, which says little of a loosely held atom.", "The carriers' medians are weighted by the heat that each mode carries, and that of the free path needn't be the product of the other two. These medians follow whichever modes still carry the heat, so more scattering can raise them.", "The carriers' speed along a direction is only its part that way, and the figures that name no direction are of the mean.", "Branches are counted from the lowest at each wavevector.", "The phonons' mesh has 715 wavevectors, and a listed mode's share of the heat is that of all its equivalent wavevectors together. The modes nearest Γ also stand for the longer waves that the mesh misses, so their shares, and those of the lowest frequencies, depend on the mesh. The four-phonon rates are sampled at random, so the lifetime and share of a mode that is scattered mostly that way can be far off.", "Tunnelling between branches is in the conductivity, and is left out of the shares of the heat and of the medians.", "The grains' walls are taken to scatter every phonon. The values by axis within one grain have the bulk crystal's tunnelling.", "An element's sites are numbered in the order in which the structure lists them.", "The heat capacity and the diffusivity too are the vibrations' alone.", "Wavevectors q are in the reciprocal axes of the conventional cell.", "The remaining notes are on the crystal's structure and ground state.", "r²SCAN binds monovalent Cu in oxides too weakly against divalent Cu and the metal, by about 0.1 eV for each Cu atom in our test against measurement. So it makes Cu₂O unstable against CuO and Cu, though the real one is stable.", "A non-collinear magnetic order, of which none was calculated, may be lower.", "r²SCAN+U can choose the wrong magnetic order, or give one to a crystal that really has none."], "caution": "Some of these results are doubtful; see the notes after them.", "values": {"conductivity_W_per_m_K": 6.5, "conductivity_by_axis_W_per_m_K": {"a": 8.2, "b": 7.4, "c": 3.9}, "isotopically_pure_conductivity_W_per_m_K": 6.6, "conductivity_in_100_nm_grains_W_per_m_K": 4.5, "conductivity_by_axis_within_one_100_nm_grain_W_per_m_K": {"a": 6.7, "b": 4.3, "c": 2.5}, "frequency_below_which_heat_is_carried_in_100_nm_grains_cm-1": {"50%": 103, "90%": 276}, "percent_of_heat_by_the_lowest_three_branches_in_100_nm_grains": 45, "lattice_thermal_diffusivity_mm2_per_s": 1.7, "isochoric_heat_capacity_MJ_per_m3_K": 3.87, "heat_carriers": {"median_free_path_nm": 22, "median_speed_km_per_s": 2.8, "median_lifetime_ps": 6.9, "percent_of_heat_capacity_that_carries_half_the_heat": 0.78}, "heat_carriers_along_the_best_direction": {"median_speed_km_per_s": 2.6, "median_lifetime_ps": 2.4, "percent_of_heat_capacity_that_carries_half_the_heat": 1.7}, "heat_carriers_along_the_worst_direction": {"median_speed_km_per_s": 1.8, "median_lifetime_ps": 14, "percent_of_heat_capacity_that_carries_half_the_heat": 0.17}, "frequency_below_which_heat_is_carried_cm-1": {"50%": 67, "90%": 238}, "percent_of_heat_by_frequency_cm-1": {"0 to 50": 38, "50 to 100": 27, "100 to 150": 13, "150 to 200": 8, "200 to 250": 5, "250 to 300": 2, "300 to 350": 1, "350 to 400": 1, "over 400": 4}, "percent_of_heat_by_branch": {"1": 13, "2": 33, "3": 15, "4": 6, "5": 4, "6": 2, "7 to 36": 27}, "modes_that_carry_the_most_heat": [{"branch": 2, "at": "q = (0, 1/5, 0)", "equivalent_wavevectors": 2, "frequency_cm-1": 25, "speed_km_per_s": 3.6, "lifetime_ps": 210, "percent_of_heat": 7.2}, {"branch": 2, "at": "q = (0, 1/5, 1/13)", "equivalent_wavevectors": 4, "frequency_cm-1": 32, "speed_km_per_s": 3.2, "lifetime_ps": 100, "percent_of_heat": 5.3}, {"branch": 2, "at": "q = (1/11, 0, 0)", "equivalent_wavevectors": 2, "frequency_cm-1": 28, "speed_km_per_s": 3.6, "lifetime_ps": 110, "percent_of_heat": 4.2}, {"branch": 2, "at": "q = (0, 0, 1/13)", "equivalent_wavevectors": 2, "frequency_cm-1": 20, "speed_km_per_s": 2.6, "lifetime_ps": 180, "percent_of_heat": 3.8}, {"branch": 1, "at": "q = (1/11, 0, 0)", "equivalent_wavevectors": 2, "frequency_cm-1": 21, "speed_km_per_s": 2.8, "lifetime_ps": 89, "percent_of_heat": 2.2}, {"branch": 3, "at": "q = (0, 2/5, 1/13)", "equivalent_wavevectors": 4, "frequency_cm-1": 54, "speed_km_per_s": 3.4, "lifetime_ps": 48, "percent_of_heat": 2.2}, {"branch": 3, "at": "q = (0, 1/5, 0)", "equivalent_wavevectors": 2, "frequency_cm-1": 34, "speed_km_per_s": 4.3, "lifetime_ps": 34, "percent_of_heat": 1.7}, {"branch": 3, "at": "q = (0, 2/5, 0)", "equivalent_wavevectors": 2, "frequency_cm-1": 50, "speed_km_per_s": 3.6, "lifetime_ps": 62, "percent_of_heat": 1.6}], "heat_capacity_weighted_anharmonic_linewidth_percent_of_frequency": 4.1, "cubic_forces_at_classical_thermal_displacements_percent_of_harmonic": 29, "four_phonon_percent_of_heat_carrying_phonons_scattering": 17, "tunnelling_percent_of_conductivity": 8}, "structure": {"origin_choice": 2, "cell": {"a": 3.939, "b": 9.548, "c": 3.236}, "sites": [["Cu", "4e", 0.25, 0.5845, 0.1773], ["Co", "2a", 0.25, 0.25, 0.3353], ["O", "2b", 0.25, 0.75, 0.5088], ["O", "4e", 0.25, 0.0922, 0.8829]], "relaxed_in": "r²SCAN+U (U = 2.3 eV on Co)", "starting_structure": "a measured one from the Crystallography Open Database"}, "ground_state": {"method": "r²SCAN+U", "program": "dft", "energy_above_hull_meV_per_atom": 43, "magnetic_order": "antiferromagnetic"}, "notes_on_the_results": {"notes": ["The forces are those of the antiferromagnetic state that was calculated, at 0 K. Its spins or orbitals then have less symmetry than the crystal, so the fit averages the force constants over their domains, and misses the harmonic forces by 1.3%. Heat that the spins carry is left out, and so is their scattering of phonons. That scattering would lower the lattice's part, above all where the spins are disordered. In our test at 300 K, MnF₂, MnO and MnTe, and NiO and Fe₂O₃ with a U, came out at 0.7 to 1.4 times their measured conductivities, but Cr₂O₃ at 3.4 times.", "The conductivity would be 20% higher without four-phonon scattering, and 1% lower in the relaxation-time approximation.", "Our own correction for the longest sound waves, which phono3py's mesh samples poorly, gives 12% of the conductivity.", "Tunnelling isn't calculated again for the mean values without four-phonon scattering, with one isotope of each element and in grains, but is held at 0.54 W/(m K).", "By the fitted force constants, the lowest optical mode at Γ is 83 cm⁻¹, moving the atoms mostly along c, with 47% of its kinetic energy on Co, 42% on Cu and 12% on O; and the lowest mode of the waves that double the cell, at q = (0, 1/2, 0), is 40 cm⁻¹, moving the atoms mostly along c, with 53% of its kinetic energy on Cu, 26% on Co and 21% on O (13% on O2). Under 40 cm⁻¹ the fit can be off by tens of cm⁻¹, and can hide a weak instability.", "At 600 K its phonons are strongly damped. Heat then also shifts their frequencies, which is left out, and can change the value by a third or more.", "A separate calculation of its harmonic spectrum, by frozen waves, found no imaginary mode at its own wavevectors.", "The remaining notes are on the crystal's structure and ground state.", "The crystal has moments on Cu, which has no U, and in our tests on such compounds the gap in r²SCAN+U was typically a third of HSE06's."]}, "run_times": {"this_property": ["Drawing of randomly displaced supercells: 3 s on 4 vCPUs (AMD EPYC).", "r²SCAN+U single point, 62 runs (spin-polarised): from 1.8 min (72 atoms, 12 k-points) to 16 min (120 atoms, 18 k-points) on 16 vCPUs, summing to 4.9 h.", "PBEsol+U single point, 4 runs (24 atoms, spin-polarised): from 10 s (24 k-points, light settings) to 24 s (48 k-points) on 4 vCPUs (AMD EPYC), summing to 70 s.", "PBEsol+U single point (24 atoms, 180 k-points, spin-polarised): 21 s on 16 vCPUs (AMD EPYC).", "PBEsol+U search for the lowest filling of the orbitals, 2 runs (24 atoms, 15 k-points, spin-polarised, light settings): 9 s to 2.5 min each on 4 vCPUs (AMD EPYC).", "PBEsol+U relaxation (24 atoms, 48 k-points, spin-polarised, 6 steps): 16 s on 16 vCPUs (AMD EPYC).", "PBEsol+U single point with band energies, 3 runs (24 atoms, 180 k-points, spin-polarised): from 18 s (bands at 21 k-points) to 52 s (bands at 106 k-points) on 16 vCPUs (AMD EPYC), summing to 94 s.", "PBEsol+U DFPT permittivity and Born charges with their ground state (24 atoms, 96 k-points, 384-point k-mesh for the field's response in a reduced basis, spin-polarised): 9.3 min on 32 vCPUs (AMD EPYC).", "phono3py and FourPhonon, phonon Boltzmann transport with three-phonon scattering and randomly sampled four-phonon processes, after a fit of force constants to given forces (12 atoms, 715 three-phonon q-points): 4.1 min on 16 vCPUs (AMD EPYC).", "Together these used 86 vCPU-hours."]}}